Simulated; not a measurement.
{"formula": "Bi2SbTe3", "space_group": "P-3m1", "property": "Bader charges", "method": {"name": "r²SCAN+rVV10, with Bader's analysis of the density", "program": "our DFT code", "known_error": "In our tests on over 100 crystals, our DFT code's and VASP's mean charges of an element differed by 0.01 e in the median, and by about 0.3 e at most, in perchlorates, where our DFT code's match a calculation with all the electrons."}, "notes": ["Sites are numbered by element in the order of the structure's list, and are given only where an element's atoms differ by 0.05 e or more.", "A Bader charge is not an oxidation state: in a salt it's usually smaller, and in an alloy it also counts how the atoms share the space.", "Our own script averages the atoms' charges, and gives any maximum of the density on a bond between two like atoms of a non-metal or metalloid to those atoms.", "Electrons between the atoms, as in an electride, count as an atom's unless the density has a maximum there.", "The values leave out spin–orbit coupling."], "caution": "The crystal's structure or ground state is in some doubt; see the notes after the results.", "structure": {"cell": {"a": 4.379, "c": 24.576}, "sites": [["Bi", "2d", "1/3", "2/3", 0.0341], ["Bi", "2d", "1/3", "2/3", 0.7869], ["Sb", "2c", 0, 0, 0.3745], ["Te", "2c", 0, 0, 0.142], ["Te", "2d", "1/3", "2/3", 0.2955], ["Te", "2d", "1/3", "2/3", 0.5587]], "relaxed_in": "r²SCAN+rVV10", "starting_structure": "a calculated one from the Open Quantum Materials Database"}, "values": {"mean_charges_e": {"Bi": 0.4, "Sb": 0.6, "Te": -0.47}, "charges_of_unlike_sites_e": {"Bi1": 0.07, "Bi2": 0.72, "Te1": -0.47, "Te2": -0.58, "Te3": -0.35}, "mean_basin_volumes_Å3": {"Bi": 31.5, "Sb": 26.3, "Te": 38.2}}, "ground_state": {"method": "r²SCAN+rVV10", "program": "our DFT code", "energy_above_hull_meV_per_atom": 58, "magnetic_order": "none"}, "notes_on_the_results": {"notes": ["The remaining notes are on the crystal's structure and ground state.", "Another structure of this formula, one from OQMD in space group P-3m1 too but with its atoms arranged differently, lies 51 meV per atom below the crystal.", "The ground state's bands, in r²SCAN+rVV10, touch or overlap only slightly, and that functional can close a real gap.", "Spin–orbit coupling takes the ground state's density of states at the Fermi level from 0.03 to 0.05 per eV per atom."]}, "run_times": {"this_property": ["Our DFT code, r²SCAN+rVV10 single point with Bader charges (12 atoms, 144 k-points): 37 s on 4 vCPUs (AMD EPYC)."]}}